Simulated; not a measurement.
{"formula": "Hf2NiAs", "space_group": "P2_1/m", "property": "electric field gradients and quadrupole couplings", "method": {"name": "r²SCAN", "program": "our DFT code", "known_error": "In our tests on 74 crystals, 83 quadrupole couplings of various elements lay typically 10% from the measured ones, and within 25% four times in five, though small ones can be far off."}, "notes": ["The gradients are for atoms at rest. Vzz is the tensor's principal value of largest size. A coupling is the size of eQVzz/h, for the isotope's tabulated quadrupole moment Q (Stone, IAEA, INDC(NDS)-0833, 2021). A site's number counts its element's sites in the structure's order.", "Spin–orbit coupling is left out, which can move the gradients at and beside Hf. In our tests it moved some heavy elements' by next to nothing, and Bi's in Bi₂Se₃ by over half.", "The gradient at Ni is less sure than the known error says. In our repeats of gradients over 0.3 × 10²¹ V/m² that passed our other checks, our DFT code's and VASP's sizes differed by over a quarter at 17 of 48 sites of Ni and 12 of 44 of Ir, against 4% of all others."], "caution": "Some of these results are doubtful; see the notes after them.", "values": {"sites": {"Hf1": {"Vzz_1e21_V_per_m2": -5.75, "asymmetry": 0.77, "isotope": "177Hf", "quadrupole_coupling_size_MHz": 469, "highest_NQR_line_MHz": 94.2}, "Hf2": {"Vzz_1e21_V_per_m2": -8.07, "asymmetry": 0.83, "isotope": "177Hf", "quadrupole_coupling_size_MHz": 658, "highest_NQR_line_MHz": 131}, "Ni": {"Vzz_1e21_V_per_m2": -4.78, "asymmetry": 0.2, "isotope": "61Ni", "quadrupole_coupling_size_MHz": 18.7, "highest_NQR_line_MHz": 9.43}, "As": {"Vzz_1e21_V_per_m2": 2.06, "asymmetry": 0.08, "Vzz_axis": "at 51° to its shortest bond (to Ni)", "isotope": "75As", "quadrupole_coupling_size_MHz": 15.5, "highest_NQR_line_MHz": 7.74}}}, "structure": {"cell": {"a": 5.253, "b": 3.65, "c": 7.534, "beta": 109.27}, "sites": [["Hf", "2e", 0.2044, 0.25, 0.42], ["Hf", "2e", 0.7301, 0.25, 0.934], ["Ni", "2e", 0.1362, 0.25, 0.7959], ["As", "2e", 0.6339, 0.25, 0.2915]], "relaxed_in": "r²SCAN", "starting_structure": "a calculated one, made by putting other elements into a structure from the Materials Project or the Crystallography Open Database and relaxing it with the learned potential PET-OMat"}, "ground_state": {"method": "r²SCAN", "program": "our DFT code", "energy_above_hull_meV_per_atom": 0, "magnetic_order": "none"}, "notes_on_the_results": {"notes": ["By Löwdin's projections, As's p orbital along the axis of Vzz holds 1.29 electrons, and the two across it 1.31 each on average. These counts move charge from anions to cations, so they compare only between sites with like neighbours, and to about 0.03 electron. In our tests an imbalance of under 0.2 electron followed the gradient poorly.", "At Hf1, Hf2 and Ni, a coarser mesh of k-points may change the gradient by up to a quarter, or by 0.04 × 10²¹ V/m² where it is small.", "Where the asymmetry is near 1, Vzz's sign and axis say little."]}, "run_times": {"this_property": ["Our DFT code, r²SCAN single point with electric field gradients, 2 runs (8 atoms): 33 s (1,386 k-points) and 62 s (3,024 k-points) on 16 vCPUs (AMD EPYC).", "Our DFT code, r²SCAN single point (8 atoms, 630 k-points): 24 s on 16 vCPUs (AMD EPYC).", "Together these used 32 vCPU-minutes."]}}